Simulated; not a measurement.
{"material": "amorphous SiO₂/largely crystalline HfO₂ with an oxide layer of 75% Be and 25% Tb", "family": "dipole layers between amorphous silica and largely crystalline hafnia", "design": {"dopant": "Be", "codopant": "Tb", "share": 25}, "added_cations_1e14_per_cm2": {"Be": 5.44, "Tb": 1.81}, "method": "Learned potentials made this structure. NEP89 quenched the two films, and PET-MAD relaxed them, and then, with every mass set to 25 u, melted the middle of the stack at 5000 K, held it at 3200 K for 4.5 ps, cooled it to 1400 K in 9 ps and then to 100 K, and relaxed it. r²SCAN in our DFT code at 500 eV (PAW, Γ point, dipole correction) then relaxed it for up to 12 steps, towards 0.12 eV/Å. Atoms tagged 0 stayed where the potentials put them, and those tagged 2 moved as one body. The undoped stacks' and crystalline oxides' values were calculated beforehand in our DFT code, with the same PAW files. A threshold shift is the vacuum step of a blank, which is the same stack with a layer of HfO₂, less this stack's. The learned potential is poor for open 4f shells, so it melted Y in place of Tb, and only the DFT relaxation tells the two apart. There Tb is trivalent, with its 4f electrons held in the core, so their levels are left out of the gap.", "check_against_measurements": "This method missed its check: for six elements, differences between mean shifts were 0.32 V off, where 0.25 was allowed and predicting no change gives 0.44. That supports a large change's direction, and not its size. The other quantities are unchecked. No measured shift was compared for Be. No measured shift was compared for Tb.", "limits": "There is no silicon channel, gate metal or fixed charge, and the layer was put at the interface by hand. The potentials have no explicit long-range electrostatics. PET-MAD's energies favour large dipoles more than r²SCAN's do, so it probably exaggerates differences between layers. The slab's free faces can set its gap. The melt's height is fixed by an assumed volume for each oxide, which the added thickness mostly repeats.", "note": "This is one small glass. Its step scatters from glass to glass by 0.6 to 1.2 V, depending on the layer, so only the mean of many is a prediction. A state's shares are as our DFT code divides it among the atoms, and another division would give other shares.", "caution": "Some of these results are doubtful; see the notes after them.", "zero_of_the_shifts": "The blank only adds HfO₂ to HfO₂, which should shift nothing, yet its vacuum step lies 0.26 ± 0.05 V from that of the stack with no layer, for an unknown cause. So the zero of these shifts is unsure by about that much, and those from the blank were mostly more negative than the measured ones. This layer's mean shift is negative from the blank and positive from the stack with no layer, so the calculation doesn't show which way it moves a threshold.", "threshold_shift_of_all_cells_V": {"mean": -0.131, "standard_error": 0.073, "cells": 128, "mean_from_the_stack_with_no_layer": 0.133}, "r2SCAN": {"vacuum_step_hafnia_less_silica_eV": -1.133, "slab_gap_eV": 4.523, "highest_filled_state_shares": {"O": 0.95, "Si": 0.0, "Hf": 0.05, "Be": 0.0, "Tb": 0.0}, "lowest_empty_state_shares": {"O": 0.39, "Si": 0.0, "Hf": 0.61, "Be": 0.0, "Tb": 0.0}, "threshold_shift_V": -0.038, "largest_force_left_eV_per_angstrom": 0.119, "dopants": {"Be": {"effective_coordination_number": 3.28, "oxygen_bond_angstrom": 1.589, "share_of_its_oxygens_on_Si": 0.2, "share_of_its_oxygens_on_Hf": 0.8}, "Tb": {"effective_coordination_number": 3.99, "oxygen_bond_angstrom": 2.207, "share_of_its_oxygens_on_Si": 0.12, "share_of_its_oxygens_on_Hf": 0.75}}, "Si_O_Si_bridges": 45, "oxygens_on_one_Si": 6, "O_O_bonds": 0}, "structure_from_the_learned_potentials": {"cell_angstrom": [10.5, 10.5, 28.0], "elements": "O O O O O Si Si O O O O O O O Si O O Si O O O Si Si Si Si O O Si O O O Si O Si O O O O O O O Si O O O Si O Si O O Si Si O O Si O Si O O Si Si O O O Si O Si O O Si O Si Hf Hf Hf Hf Hf O O O O Hf O O Hf O Hf Hf Hf O O O O Hf O Hf O O O O O O O O O O O O O O O Hf Hf O Hf O Hf O O O Hf O Hf O O O O Hf O Hf O Hf Hf Hf O O O O O O O O O Hf Be Be Be O O O Be O Be O Tb O Tb O Be O O", "tags": "11101111001111100001111010001011000001101101100001000001001011000110000121212121212221212211122211122221221121121221221211112211111121221221221111111111111111111", "positions_angstrom": [[4.557, 0.243, 11.889], [2.463, 8.034, 10.613], [2.126, 4.675, 10.06], [6.349, 4.383, 5.744], [6.995, 8.95, 9.337], [1.547, 7.871, 11.946], [1.692, 4.946, 11.605], [4.679, 6.37, 14.185], [3.03, 7.819, 6.096], [0.044, 4.913, 8.474], [10.289, 0.245, 10.005], [1.454, 2.348, 14.261], [8.47, 9.88, 11.664], [7.689, 5.01, 11.067], [3.498, 1.013, 10.994], [4.617, 9.996, 6.264], [5.6, 1.878, 5.75], [1.66, 4.864, 8.53], [2.139, 3.711, 7.498], [0.917, 6.365, 11.783], [7.399, 7.554, 11.506], [7.763, 3.398, 10.774], [2.502, 9.088, 9.39], [7.954, 4.515, 6.008], [6.667, 6.199, 10.834], [3.749, 8.804, 8.445], [10.024, 2.492, 7.43], [2.183, 3.877, 5.877], [6.576, 2.986, 9.773], [4.959, 3.397, 7.823], [2.41, 1.764, 11.918], [1.105, 2.269, 12.698], [3.728, 3.622, 5.447], [8.817, 10.15, 6.144], [9.662, 0.844, 5.412], [1.021, 2.878, 5.282], [1.15, 9.013, 8.443], [5.267, 6.041, 11.602], [6.4, 6.453, 9.273], [2.187, 6.271, 7.935], [0.736, 3.752, 12.139], [4.556, 5.363, 12.88], [5.723, 0.973, 8.223], [9.439, 8.352, 9.788], [2.647, 0.061, 9.996], [6.803, 7.678, 8.295], [1.872, 5.429, 5.469], [10.202, 9.527, 8.926], [5.679, 7.827, 7.126], [5.515, 4.152, 13.463], [5.149, 3.364, 6.196], [10.038, 2.383, 5.802], [9.385, 9.998, 7.645], [8.171, 4.303, 7.623], [5.798, 0.552, 6.64], [4.159, 2.154, 10.045], [9.48, 3.697, 8.372], [8.848, 3.365, 5.262], [1.013, 2.741, 18.457], [4.233, 8.568, 6.931], [8.057, 8.738, 10.557], [9.113, 3.176, 9.871], [7.244, 10.468, 6.261], [8.555, 5.945, 5.491], [9.135, 7.288, 6.211], [10.379, 1.188, 12.482], [5.346, 2.356, 8.989], [8.223, 7.359, 7.57], [0.26, 7.228, 6.388], [1.817, 6.752, 6.424], [8.934, 8.699, 5.409], [10.073, 10.396, 11.581], [0.973, 1.325, 22.302], [4.961, 4.736, 18.539], [3.567, 3.075, 21.217], [0.123, 8.329, 18.762], [8.816, 6.575, 21.194], [9.11, 3.17, 19.116], [2.451, 4.824, 20.922], [4.193, 6.609, 18.949], [7.696, 4.826, 20.909], [4.762, 1.292, 18.398], [4.938, 3.079, 22.69], [7.38, 10.069, 22.727], [6.232, 1.324, 22.313], [9.056, 9.942, 19.069], [3.568, 6.577, 21.214], [8.209, 6.642, 17.263], [8.814, 10.075, 21.193], [2.124, 3.073, 22.738], [6.782, 5.161, 17.604], [4.446, 4.814, 16.623], [7.278, 9.459, 15.666], [6.233, 4.825, 22.31], [10.182, 3.075, 22.669], [0.977, 4.822, 22.304], [2.195, 7.291, 16.112], [2.503, 9.899, 15.033], [1.971, 4.677, 17.494], [4.977, 1.331, 20.732], [4.978, 8.325, 20.73], [7.381, 6.575, 22.725], [2.123, 6.575, 22.731], [6.142, 2.87, 18.499], [7.697, 8.324, 20.906], [10.225, 1.328, 20.712], [9.328, 4.798, 17.074], [9.15, 6.543, 19.082], [10.225, 8.329, 20.714], [7.527, 2.677, 12.169], [6.203, 10.294, 18.754], [6.234, 8.322, 22.309], [5.94, 4.981, 15.42], [7.381, 3.076, 22.727], [0.976, 8.326, 22.302], [1.171, 6.663, 18.498], [3.566, 10.078, 21.213], [4.937, 10.078, 22.685], [4.731, 8.695, 16.558], [2.122, 10.076, 22.734], [7.866, 3.256, 17.54], [9.555, 8.252, 17.005], [7.691, 9.995, 17.53], [0.361, 0.486, 16.421], [10.184, 6.576, 22.668], [4.937, 6.577, 22.69], [3.683, 3.178, 19.078], [5.007, 8.496, 18.575], [3.194, 1.935, 17.08], [3.613, 8.139, 14.898], [5.665, 0.784, 16.467], [0.18, 4.715, 18.592], [8.814, 3.076, 21.194], [10.386, 1.088, 18.483], [2.449, 1.327, 20.919], [10.225, 4.823, 20.716], [1.092, 10.01, 18.691], [2.452, 8.329, 20.921], [4.975, 4.83, 20.731], [3.776, 10.078, 19.053], [10.181, 10.081, 22.667], [7.696, 1.324, 20.916], [7.326, 6.455, 15.337], [2.017, 1.156, 15.703], [6.331, 2.732, 13.09], [5.684, 9.776, 15.692], [2.078, 6.222, 17.272], [9.524, 8.228, 14.059], [6.936, 7.977, 18.039], [8.556, 1.348, 17.333], [5.151, 0.232, 13.27], [2.36, 7.898, 13.324], [6.094, 1.79, 15.369], [3.064, 4.94, 12.498], [7.516, 8.201, 13.94], [5.788, 1.523, 13.893], [0.497, 8.764, 15.348], [6.831, 3.165, 15.676], [2.463, 3.195, 17.941], [0.534, 9.153, 11.977], [5.208, 9.422, 14.158]]}, "structure_after_r2SCAN": {"cell_angstrom": [10.5, 10.5, 28.0], "elements": "O O O O O Si Si O O O O O O O Si O O Si O O O Si Si Si Si O O Si O O O Si O Si O O O O O O O Si O O O Si O Si O O Si Si O O Si O Si O O Si Si O O O Si O Si O O Si O Si Hf Hf Hf Hf Hf O O O O Hf O O Hf O Hf Hf Hf O O O O Hf O Hf O O O O O O O O O O O O O O O Hf Hf O Hf O Hf O O O Hf O Hf O O O O Hf O Hf O Hf Hf Hf O O O O O O O O O Hf Be Be Be O O O Be O Be O Tb O Tb O Be O O", "tags": "11101111001111100001111010001011000001101101100001000001001011000110000121212121212221212211122211122221221121121221221211112211111121221221221111111111111111111", "positions_angstrom": [[4.498, 0.174, 11.886], [2.47, 8.047, 10.613], [2.124, 4.656, 10.058], [6.349, 4.383, 5.744], [6.995, 8.944, 9.339], [1.544, 7.858, 11.936], [1.691, 4.934, 11.603], [4.739, 6.276, 14.171], [3.03, 7.819, 6.096], [0.044, 4.913, 8.474], [10.288, 0.241, 10.002], [1.482, 2.275, 14.248], [8.473, 9.866, 11.648], [7.722, 4.989, 11.054], [3.487, 0.998, 10.982], [4.617, 9.996, 6.264], [5.6, 1.878, 5.75], [1.66, 4.864, 8.53], [2.139, 3.711, 7.498], [0.911, 6.355, 11.748], [7.411, 7.522, 11.48], [7.777, 3.374, 10.764], [2.5, 9.095, 9.385], [7.954, 4.515, 6.008], [6.686, 6.165, 10.814], [3.749, 8.804, 8.445], [10.024, 2.492, 7.43], [2.183, 3.877, 5.877], [6.591, 2.999, 9.75], [4.959, 3.397, 7.823], [2.395, 1.778, 11.873], [1.106, 2.257, 12.689], [3.728, 3.622, 5.447], [8.817, 10.15, 6.144], [9.662, 0.844, 5.412], [1.021, 2.878, 5.282], [1.15, 9.013, 8.443], [5.296, 5.967, 11.592], [6.404, 6.44, 9.261], [2.187, 6.271, 7.935], [0.735, 3.751, 12.162], [4.582, 5.278, 12.865], [5.723, 0.973, 8.223], [9.444, 8.341, 9.782], [2.638, 0.079, 9.957], [6.803, 7.678, 8.295], [1.872, 5.429, 5.469], [10.202, 9.527, 8.926], [5.679, 7.827, 7.126], [5.51, 4.039, 13.433], [5.149, 3.364, 6.196], [10.038, 2.383, 5.802], [9.385, 9.998, 7.645], [8.171, 4.303, 7.623], [5.798, 0.552, 6.64], [4.193, 2.141, 10.067], [9.48, 3.697, 8.372], [8.848, 3.365, 5.262], [1.079, 2.566, 18.465], [4.233, 8.568, 6.931], [8.064, 8.721, 10.552], [9.126, 3.154, 9.863], [7.244, 10.468, 6.261], [8.555, 5.945, 5.491], [9.135, 7.288, 6.211], [10.372, 1.187, 12.47], [5.355, 2.357, 8.989], [8.223, 7.359, 7.57], [0.26, 7.228, 6.388], [1.817, 6.752, 6.424], [8.934, 8.699, 5.409], [10.072, 10.388, 11.577], [1.076, 1.146, 22.27], [5.036, 4.564, 18.514], [3.67, 2.896, 21.185], [0.193, 8.146, 18.722], [8.918, 6.396, 21.162], [9.166, 3.007, 19.077], [2.554, 4.644, 20.889], [4.279, 6.438, 18.932], [7.799, 4.647, 20.877], [4.817, 1.126, 18.353], [5.041, 2.9, 22.658], [7.483, 9.89, 22.695], [6.335, 1.144, 22.281], [9.144, 9.768, 19.036], [3.671, 6.398, 21.182], [8.278, 6.462, 17.228], [8.916, 9.896, 21.161], [2.227, 2.893, 22.706], [6.839, 4.995, 17.567], [4.495, 4.668, 16.603], [7.301, 9.32, 15.644], [6.335, 4.646, 22.278], [10.285, 2.895, 22.637], [1.08, 4.643, 22.272], [2.255, 7.124, 16.054], [2.569, 9.802, 15.016], [2.001, 4.482, 17.415], [5.08, 1.152, 20.7], [5.081, 8.146, 20.698], [7.484, 6.396, 22.693], [2.226, 6.396, 22.698], [6.207, 2.696, 18.46], [7.8, 8.145, 20.874], [10.327, 1.149, 20.68], [9.381, 4.615, 17.031], [9.226, 6.363, 19.042], [10.328, 8.15, 20.682], [7.537, 2.633, 12.146], [6.277, 10.132, 18.691], [6.337, 8.143, 22.277], [5.983, 4.842, 15.405], [7.483, 2.897, 22.695], [1.079, 8.147, 22.269], [1.237, 6.481, 18.435], [3.668, 9.899, 21.181], [5.039, 9.899, 22.653], [4.787, 8.546, 16.522], [2.225, 9.896, 22.702], [7.927, 3.077, 17.497], [9.602, 8.088, 16.964], [7.776, 9.812, 17.502], [0.42, 0.354, 16.383], [10.286, 6.397, 22.636], [5.04, 6.397, 22.658], [3.746, 3.016, 19.038], [5.089, 8.323, 18.542], [3.231, 1.77, 17.055], [3.662, 8.034, 14.869], [5.67, 0.649, 16.411], [0.236, 4.535, 18.548], [8.917, 2.897, 21.162], [10.462, 0.908, 18.441], [2.552, 1.148, 20.887], [10.328, 4.644, 20.684], [1.163, 9.82, 18.622], [2.555, 8.15, 20.888], [5.078, 4.65, 20.699], [3.861, 9.907, 19.021], [10.284, 9.902, 22.635], [7.799, 1.145, 20.883], [7.395, 6.29, 15.31], [2.058, 1.049, 15.66], [6.331, 2.64, 13.062], [5.719, 9.652, 15.664], [2.109, 6.033, 17.186], [9.561, 8.169, 13.98], [7.005, 7.798, 18.008], [8.621, 1.176, 17.299], [5.153, 0.13, 13.242], [2.335, 7.838, 13.328], [6.113, 1.656, 15.327], [3.07, 4.925, 12.49], [7.538, 8.039, 13.93], [5.803, 1.415, 13.848], [0.551, 8.621, 15.305], [6.86, 3.02, 15.636], [2.514, 3.023, 17.913], [0.55, 9.157, 11.975], [5.242, 9.315, 14.119]]}, "notes_on_the_results": {"known_limit": "Where our DFT code holds a lanthanide's 4f shell in the core, it uses pslibrary's PAW files with an added f projector. That projector was set by agreement with VASP, so a repeat in VASP isn't wholly independent. "}, "run_times": ["melt and quench of 2 cells with the learned potential PET-MAD, 64 runs (161 atoms): 2,638 to 6,477 s each on 4 vCPUs (AMD EPYC, Intel Xeon).", "r²SCAN relaxation in our DFT code, 128 runs (161 atoms): 132 to 972 s each on 16 vCPUs (AMD EPYC, Intel Xeon).", "HSE06 single point in our DFT code, 4 runs (161 atoms): 801 to 875 s each on 16 vCPUs (AMD EPYC, Intel Xeon)."]}